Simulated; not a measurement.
{"formula": "CsLiF2", "space_group": "C2/c", "property": "Seebeck coefficient against doping and temperature", "of": {"carriers": "holes"}, "method": {"name": "Boltzmann equation at a constant relaxation time, on r²SCAN's bands with spin–orbit coupling", "program": "The DFT code and BoltzTraP2 26.3.1", "known_error": "In our only tests with gaps over 1 eV in r²SCAN, on three oxides and TiCoSb, whose gaps reach 2.2 eV, it fell short of all 14 measured coefficients, typically by a third. Our checks add no k-points between the lines that a note describes, so a value can occasionally be off by several times what they show, above all where many bands cross near an edge, as in a supercell."}, "notes": ["Each mass is that of one parabolic band with as many holes and the same conductivity or Seebeck coefficient.", "The values without an axis are for grains of all orientations side by side. In so low a symmetry the axes are the conductivity's principal ones, which are found anew at each doping and temperature.", "While one sign of carrier conducts, the coefficient depends on how the relaxation time changes with energy, and not on its length. The second set of values has scattering in proportion to the density of states, which in doped crystals missed measurements by more, nearly always falling short, and sometimes had the wrong sign.", "Doping only moves the Fermi level in the static crystal's bands, which is crude at 10²¹ per cm³. Phonon drag and polarons are left out, and whether the crystal can be so doped or so heated isn't calculated.", "The remaining notes are on the crystal's structure and ground state.", "The gap of a halide in r²SCAN is typically 25 to 35% too narrow, by our tests."], "caution": "Some of these results are doubtful; see the notes after them.", "structure": {"cell": {"a": 5.999, "b": 11.65, "c": 8.116, "beta": 93.58}, "sites": [["Cs", "8f", 0.239, 0.0919, 0.4305], ["Li", "8f", 0.2466, 0.2005, 0.8613], ["F", "4e", 0, 0.3219, 0.25], ["F", "4e", 0, 0.8637, 0.25], ["F", "8f", 0.2264, 0.356, 0.9231]], "relaxed_in": "r²SCAN", "starting_structure": "a measured one from the Crystallography Open Database"}, "values": {"net_doping_per_cm3": [1e+18, 1e+19, 1e+20, 1e+21], "seebeck_coefficient_microvolt_per_K": {"300 K": [816, 618, 420, 226], "600 K": [891, 693, 495, 297], "900 K": [931, 733, 535, 337]}, "seebeck_coefficient_with_scattering_by_density_of_states_microvolt_per_K": {"300 K": [765, 566, 369, 178], "600 K": [856, 658, 460, 264], "900 K": [911, 712, 514, 318]}, "seebeck_coefficient_by_axis_microvolt_per_K": {"best conducting": {"300 K": [804, 605, 408, 216], "600 K": [882, 684, 485, 288], "900 K": [924, 726, 527, 330]}, "second": {"300 K": [841, 643, 444, 245], "600 K": [905, 706, 508, 310], "900 K": [940, 742, 543, 345]}, "third": {"300 K": [805, 607, 409, 216], "600 K": [895, 697, 499, 302], "900 K": [946, 748, 549, 352]}}, "conductivity_over_relaxation_time_1e18_per_ohm_m_s": {"300 K": [0.0027, 0.027, 0.27, 2.5], "600 K": [0.0016, 0.016, 0.16, 1.6], "900 K": [0.0012, 0.012, 0.12, 1.2]}, "conductivity_over_relaxation_time_by_axis_1e18_per_ohm_m_s": {"best conducting": {"300 K": [0.0051, 0.051, 0.51, 4.6], "600 K": [0.0028, 0.028, 0.28, 2.7], "900 K": [0.002, 0.02, 0.2, 1.9]}, "second": {"300 K": [0.0027, 0.027, 0.27, 2.7], "600 K": [0.0019, 0.019, 0.19, 1.8], "900 K": [0.0014, 0.014, 0.14, 1.4]}, "third": {"300 K": [0.00034, 0.0034, 0.034, 0.31], "600 K": [0.0002, 0.002, 0.02, 0.19], "900 K": [0.00015, 0.0015, 0.015, 0.15]}}, "fermi_level_below_the_valence_band_top_eV": {"300 K": [-0.19, -0.13, -0.07, -0.01], "600 K": [-0.44, -0.32, -0.2, -0.08], "900 K": [-0.71, -0.53, -0.35, -0.17]}, "conductivity_mass_in_electron_masses": {"300 K": [10, 10, 10, 11], "600 K": [17, 17, 17, 18], "900 K": [24, 24, 24, 24]}, "seebeck_mass_in_electron_masses": {"300 K": [12, 12, 12, 12], "600 K": [11, 11, 11, 11], "900 K": [9.9, 9.9, 9.9, 9.8]}, "highest_power_factor_over_relaxation_time_1e10_W_per_m_K2_s": {"300 K": 13, "600 K": 14, "900 K": 13}, "doping_at_that_power_factor_per_cm3": {"300 K": 1e+21, "600 K": 1e+21, "900 K": 1e+21}, "seebeck_coefficient_at_that_power_factor_microvolt_per_K": {"300 K": 226, "600 K": 297, "900 K": 337}, "gap_of_these_bands_eV": 7.39}, "ground_state": {"method": "r²SCAN", "program": "dft", "energy_above_hull_meV_per_atom": 0, "magnetic_order": "none"}, "notes_on_the_results": {"notes": ["The holes are so heavy that they may hop rather than move in bands, which the calculation assumes.", "The bands have a gap of 7.39 eV, against a gap of 7.40 eV without spin–orbit coupling.", "Within 0.3 eV of their top, the valence bands have maxima at the zone-boundary point k = (0, 1, 0) (one valley), at the zone-boundary point k = (0, 1, 0.5) (one valley, 0.03 eV lower), at the zone-boundary point k = (0, 1, 0) (one valley, 0.09 eV lower), at the zone-boundary point k = (0.5, 0.5, 0) (one valley, 0.10 eV lower) and further off at other points. Here k is in the reciprocal axes of the conventional cell. Valleys with a barrier of under 15 meV between them count as one. Where two bands cross, the interpolation can make the crossing look like a valley.", "The sums count the calculated bands' states within 1.2 eV of the band edges, with BoltzTraP2's limit on the Fermi function's argument (fd._FD_XMAX) set to 60. For the second set, our script finds the mean squared velocity at each energy in bins of 0.005 meV, on up to eight randomly shifted k-meshes.", "BoltzTraP2 interpolated the bands from 630 k-points that symmetry leaves distinct, and misses further points near the edges by about 1 meV. The crystal's lattice planes lie up to 8.1 Å apart, so each k-point near a band edge was put on a line of 16 across the zone, at right angles to those planes. As a check, the sums were repeated with lines of half as many, and with a Fourier series that is smoother from one line to the next, each time with other random shifts. That changes the given tables of Seebeck coefficients and conductivities by 3% or less, with a coefficient's size taken as at least 86 μV/K and at most 500.", "The highest power factor is sought among the dopings of 10¹⁷ to 10²¹ per cm³ that give the coefficient the carriers' own sign, and leave the Fermi level within 0.5 eV of the gap. At 300, 600 and 900 K it is still rising at one of those limits."]}, "run_times": {"this_property": ["r²SCAN+SOC single point with band energies, 3 runs (16 atoms, 45 k-points): from 17 s (bands at 53 k-points) to 34 s (bands at 94 k-points) on 16 vCPUs (AMD EPYC), summing to 71 s.", "r²SCAN+SOC single point with band energies, 2 runs (16 atoms, 45 k-points, bands at 240 k-points): 72 s to 2.1 min each on 16 vCPUs (Intel Xeon).", "BoltzTraP2, band interpolation and Boltzmann transport, 3 runs (16 atoms, 25 bands): from 37 s to 45 s (both of those: 630 irreducible k-points) on 4 vCPUs (AMD EPYC), summing to 2.0 min.", "BoltzTraP2, band interpolation and search for valleys (16 atoms, 25 bands, 156 irreducible k-points): 3 s on 4 vCPUs (AMD EPYC).", "Together these used 80 vCPU-minutes."]}}